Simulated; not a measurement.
{"formula": "C6H15ClN2S", "space_group": "P-1", "property": "relaxed structure and formation energy", "method": {"name": "r²SCAN+rVV10", "program": "dft", "known_error": "On molecular and organic crystals with hydrogen in our tests, none with a Hubbard U, it put 14 formation energies 0.1 eV per atom below their measured enthalpies, and made volumes 5% too small, on average. Its competing phases and elements may have used any of our builds. Put on one zero, their energies agreed within 0.13 meV per atom in nine of ten, but about one magnetic run in fifty ended in another state."}, "notes": ["The hull is built from a list of measured and predicted phases of these elements, in the same method. Most of those were relaxed by a learned potential and then loosely by DFT, which in a few left the potential's cell as it was.", "The formation energy leaves out zero-point energy, which matters with so much hydrogen, and in our tests those of compounds rich in N–H bonds lay 0.06 to 0.19 eV per atom below their measured enthalpies.", "The cohesive energy is relative to free atoms, and not to free molecules.", "An organic compound can lie far above the hull and still keep, since its bonds change only over high barriers.", "The groups are judged by their atoms' distances, and leave out bonds to metals.", "A label such as C1 counts that element's sites, in the structure's order.", "The formation energy is relative to graphite, H₂ molecules, N₂ molecules, orthorhombic S₈ and Cl₂ molecules.", "Our list of phases has no other structure of this formula, so none was compared.", "In a crystal of molecules, the gap in r²SCAN+rVV10 was typically 35 to 45% narrower than by G₀W₀ in our tests."], "values": {"formation_energy_eV_per_atom": -0.227, "energy_above_hull_meV_per_atom": 117, "cohesive_energy_eV_per_atom": 4.04, "band_gap_eV": 3.53, "gap_is_direct": false, "least_direct_gap_eV": 3.55, "density_g_per_cm3": 1.33, "volume_Å3_per_atom": 9.09, "magnetic_order": "none", "covalent_groups_of_non_metals_per_formula_unit": {"C6H15N2S": 1}, "dimensions_of_bonding": 0, "is_polar": false, "nearest_neighbours_Å": {"H–N": 1.03, "C–H": 1.09, "C–N": 1.33, "C–S": 1.68, "H–Cl": 1.99}, "neighbours": {"C1 and C4": "2 H at 1.09 to 1.10 Å (107 to 109° apart), 1 N at 1.44 to 1.50 Å and 1 C at 1.51 Å (N–C–C 111 to 113°)", "C2 and C3": "3 H at 1.09 Å and 1 N at 1.49 Å", "C5": "1 N at 1.33 Å, 1 C at 1.50 Å (N–C–C 114°) and 1 S at 1.68 Å", "C6": "3 H (2 at 1.09 and 1 at 1.10 Å) and 1 C at 1.50 Å", "H1, H4, H5, H6, H7, H8, H9, H10, H11, H12, H13, H14 and H15": "1 C at 1.09 to 1.10 Å", "H2": "1 N at 1.06 Å, facing 1 Cl at 1.99 Å (N–H···Cl 162°)", "H3": "1 N at 1.03 Å, facing 1 Cl at 2.12 Å (N–H···Cl 168°)", "N1": "1 H at 1.03 Å and 2 C at 1.33 and 1.44 Å (C–N–C 125°)", "N2": "1 H at 1.06 Å and 3 C (2 at 1.49 and 1 at 1.50 Å)", "S": "1 C at 1.68 Å", "Cl": "1 H at 1.99 Å"}, "lowest_mixture_of_other_formulas": [{"formula": "CH4", "space_group": "I-43m", "share_of_atoms": 0.35, "formation_energy_eV_per_atom": -0.258, "structure_is_from": "the Materials Project"}, {"formula": "NH4Cl", "space_group": "P-43m", "share_of_atoms": 0.24, "formation_energy_eV_per_atom": -0.706, "structure_is_from": "the Materials Project"}, {"formula": "C", "share_of_atoms": 0.17}, {"formula": "(NH4)2S", "space_group": "Fm-3m", "share_of_atoms": 0.165, "formation_energy_eV_per_atom": -0.377, "structure_is_from": "OQMD"}, {"formula": "(NH4)2S5", "space_group": "P2_1/c", "share_of_atoms": 0.075, "formation_energy_eV_per_atom": -0.3, "structure_is_from": "the Materials Project"}], "energy_above_that_mixture_meV_per_atom": 117}, "measured": ["Measured at 292 K: a = 5.994 Å, b = 7.746 Å, c = 10.825 Å, α = 79.49°, β = 79.80° and γ = 87.86° (Dutkiewicz et al., Acta Crystallographica E, 2007; COD 2217226). The relaxed volume is 6.5% smaller. In the measured cell, the relaxed fractional coordinates put every atom but H within 0.13 Å of its measured place, and every H within 0.25 Å. A measured place of H is often rough, above all where it was found with X-rays, which hardly see H and put it too near the atom that it is bonded to.", "Measured: volume 9.73 Å³/atom (292 K, diffraction)."], "structure": {"cell": {"a": 5.93, "b": 7.454, "c": 10.591, "alpha": 80.59, "beta": 79.86, "gamma": 88.17}, "sites": [["C", "2i", 0.0992, 0.0983, 0.3098], ["C", "2i", 0.1109, 0.264, 0.6155], ["C", "2i", 0.2073, 0.6136, 0.2434], ["C", "2i", 0.2271, 0.9291, 0.2763], ["C", "2i", 0.2431, 0.7534, 0.7624], ["C", "2i", 0.3468, 0.6874, 0.8805], ["H", "2i", 0.0147, 0.9264, 0.5965], ["H", "2i", 0.0169, 0.184, 0.8109], ["H", "2i", 0.0334, 0.1672, 0.1172], ["H", "2i", 0.0293, 0.2978, 0.53], ["H", "2i", 0.0957, 0.5182, 0.2166], ["H", "2i", 0.2081, 0.3794, 0.6282], ["H", "2i", 0.2273, 0.1966, 0.3183], ["H", "2i", 0.2245, 0.1473, 0.6069], ["H", "2i", 0.2726, 0.5543, 0.3311], ["H", "2i", 0.2884, 0.7702, 0.956], ["H", "2i", 0.2961, 0.5454, 0.9167], ["H", "2i", 0.3279, 0.8785, 0.3517], ["H", "2i", 0.3513, 0.6523, 0.1653], ["H", "2i", 0.3419, 0.9554, 0.1826], ["H", "2i", 0.5329, 0.691, 0.8581], ["N", "2i", 0.0382, 0.8292, 0.7869], ["N", "2i", 0.0711, 0.7789, 0.2683], ["S", "2i", 0.3752, 0.7268, 0.6123], ["Cl", "2i", 0.241, 0.1824, 0.9306]], "relaxed_in": "r²SCAN+rVV10", "before_relaxation": {"source": "a measured one from the Crystallography Open Database", "space_group": "P-1", "cell": {"a": 5.994, "b": 7.746, "c": 10.825, "alpha": 79.49, "beta": 79.8, "gamma": 87.86}, "sites": [["C", "2i", 0.1002, 0.0873, 0.3054], ["C", "2i", 0.1186, 0.2621, 0.6135], ["C", "2i", 0.1937, 0.6166, 0.2479], ["C", "2i", 0.2183, 0.9207, 0.275], ["C", "2i", 0.2308, 0.7564, 0.7673], ["C", "2i", 0.3327, 0.6849, 0.8834], ["H", "2i", 0.002, 0.932, 0.6142], ["H", "2i", 0.011, 0.191, 0.7946], ["H", "2i", 0.032, 0.162, 0.1316], ["H", "2i", 0.0489, 0.2915, 0.539], ["H", "2i", 0.0979, 0.5339, 0.2267], ["H", "2i", 0.2081, 0.3593, 0.6201], ["H", "2i", 0.21, 0.171, 0.3126], ["H", "2i", 0.2143, 0.1609, 0.6068], ["H", "2i", 0.2515, 0.5649, 0.3236], ["H", "2i", 0.2743, 0.7491, 0.9503], ["H", "2i", 0.2944, 0.5631, 0.9114], ["H", "2i", 0.308, 0.878, 0.3375], ["H", "2i", 0.3178, 0.6474, 0.1788], ["H", "2i", 0.32, 0.936, 0.1945], ["H", "2i", 0.4945, 0.6968, 0.863], ["N", "2i", 0.0321, 0.8344, 0.7909], ["N", "2i", 0.0605, 0.7771, 0.2708], ["S", "2i", 0.3629, 0.7336, 0.6208], ["Cl", "2i", 0.2444, 0.1818, 0.928]]}}, "notes_on_the_results": {"notes": ["DFT reaches this structure both by itself and after a learned potential has taken the relaxation's first steps. No distortion of lower symmetry was looked for, except any that an order of spins or orbitals brings, so the crystal may be unstable against one.", "Its volume ends 7% smaller than in the measured structure from which it began. The calculation leaves out thermal and zero-point expansion.", "The strongest bonds, judged by their lengths, form separate C₆H₁₅N₂S groups and single Cl atoms, and the shortest contact between those is H–Cl at 1.99 Å. Between atoms other than H it is N–Cl at 3.01 Å.", "The relaxed crystal is itself among the listed phases, and the Materials Project or the COD lists a sample in its space group.", "No moments survive from a start with parallel spins.", "The band gap is indirect, from a point near k = (0.29, 0.33, 0.05) to Γ. The least direct gap lies at Γ. Here k is in the reciprocal axes of the conventional cell."]}, "run_times": {"relaxation_and_ground_state": ["The learned potential PET-MAD, first guess at the structure, which DFT may not use (50 atoms): 36 s on 4 vCPUs (AMD EPYC).", "r²SCAN+rVV10 single point, 2 runs (50 atoms, 24 k-points, spin-polarised): 9 to 12 s each on 16 vCPUs (AMD EPYC).", "r²SCAN+rVV10 relaxation, 3 runs (50 atoms): from 15 s (90 k-points, 2 steps) to 28 s (24 k-points, 15 steps) on 16 vCPUs, summing to 65 s.", "r²SCAN+rVV10 single point with band energies, 2 runs (50 atoms, 24 k-points): 11 s (bands at 45 k-points) and 18 s (bands at 113 k-points) on 16 vCPUs (AMD EPYC).", "Together these used 33 vCPU-minutes."]}}